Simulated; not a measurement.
{"formula": "Ca4ZrNb3N8", "space_group": "R-3m", "property": "plasma frequency and Fermi velocity", "method": {"name": "r²SCAN", "program": "The DFT code and BoltzTraP2 26.3.1", "known_error": "In our tests on 28 metals, its plasma frequencies missed the measured ones by 13% in the median and were mostly too high, most of all in the magnets Fe and FeSn, at 1.7 and 2.6 times the measured."}, "notes": ["BoltzTraP2 interpolated the bands from 116 irreducible k-points. The sums over the Fermi surface are at 300 K, without spin–orbit coupling. The plasma frequency is Drude's, unscreened. All electrons are taken to have one mean free path λ, which isn't calculated. Correlations that make electrons heavier are left out."], "structure": {"cell": {"a": 6.413, "c": 16.663}, "sites": [["Ca", "3a", 0, 0, 0], ["Ca", "9e", 0.5, 0, 0], ["Zr", "3b", 0, 0, 0.5], ["Nb", "9d", 0.5, 0, 0.5], ["N", "6c", 0, 0, 0.2382], ["N", "18h", 0.1633, 0.8367, 0.0953]], "relaxed_in": "r²SCAN", "starting_structure": "a calculated one from the Alexandria database"}, "values": {"plasma_frequency_eV": 4.24, "rms_fermi_velocity_1e5_m_per_s": 5.29, "resistivity_times_mean_free_path_1e-16_ohm_m2": 15.2, "lowest_plasma_frequency_eV": 3.39, "highest_plasma_frequency_eV": 4.61, "resistivity_times_mean_free_path_along_best_axis_1e-16_ohm_m2": 13.0, "resistivity_times_mean_free_path_along_worst_axis_1e-16_ohm_m2": 22.9}, "ground_state": {"method": "r²SCAN", "program": "dft", "energy_above_hull_meV_per_atom": 22, "magnetic_order": "none"}, "notes_on_the_results": {"notes": ["The plasma frequency is 4.61 eV in the ab plane and 3.39 along c, with a root mean square of 4.24. On their own k-mesh, these sums have 0.30 states per eV and atom at the Fermi level.", "The resistivity times λ is 13.0 × 10⁻¹⁶ Ω m² in the ab plane and 22.9 along c, with a harmonic mean of 15.2."]}, "run_times": {"this_property": ["r²SCAN single point with band energies, 3 runs (16 atoms, 6×6×6 k-mesh): from 9 s (bands at 49 k-points) to 23 s (bands at 320 k-points) on 16 vCPUs (AMD EPYC), summing to 45 s.", "BoltzTraP2, band interpolation and Boltzmann transport, 2 runs (16 atoms, 5 bands): 3 s (49 irreducible k-points) and 3 s (116 irreducible k-points) on 4 vCPUs (Intel Xeon).", "Together these used 12 vCPU-minutes."]}}